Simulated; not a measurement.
{"formula": "Ba2CrF6", "space_group": "Cmce", "property": "band gap", "method": {"name": "HSE06, without phonons or spin–orbit coupling", "program": "dft", "known_error": "In our tests on 44 magnetic insulators of 3d metals, HSE06 missed the measured gap, mostly an edge of absorption, by 0.7 eV on average, and was usually too wide."}, "notes": ["The least direct gap is taken within one spin.", "Excitations within a partly filled d shell can absorb light far below this gap.", "The remaining notes are on the crystal's structure and ground state.", "r²SCAN+U can choose the wrong magnetic order, or give one to a crystal that really has none."], "caution": "The crystal's structure or ground state is in some doubt; see the notes after the results.", "values": {"band_gap_eV": 4.1, "gap_type": "between opposite spins", "valence_top_at": "Γ", "conduction_bottom_at": "Γ", "least_direct_gap_eV": 4.18, "least_direct_gap_at": "Γ", "sizes_of_the_largest_moments_within_atomic_spheres_μB": {"Cr": 3.07}}, "structure": {"cell": {"a": 15.962, "b": 5.915, "c": 5.991}, "sites": [["Ba", "8d", 0.3468, 0, 0], ["Cr", "4a", 0, 0, 0], ["F", "8d", 0.1224, 0, 0], ["F", "8e", 0.25, 0.2481, 0.25], ["F", "8f", 0, 0.199, 0.6483]], "relaxed_in": "r²SCAN+U (U = 1 eV on Cr)", "starting_structure": "a calculated one from the Alexandria database"}, "ground_state": {"method": "r²SCAN+U", "program": "dft", "energy_above_hull_meV_per_atom": 34, "band_gap_eV": 2.54, "magnetic_order": "ferromagnetic", "kind_of_order_is_decided_in_this_method": false}, "notes_on_the_results": {"notes": ["The valence top is in the majority spin, and the conduction bottom in the other.", "The remaining notes are on the crystal's structure and ground state.", "The lowest calculated mixture of competing phases rests on the fitted energy of Cr, with which that metal's compounds are usually off by 0.1 eV for each of its atoms, and seldom by over 0.3. Alloys and other metal-rich compounds of Cr are left out in r²SCAN+U, and one of them might lower the mixture.", "The magnetic order is undecided, since the lowest states are too close to rank with confidence."]}, "run_times": {"this_property": ["HSE06 single point with band energies (18 atoms, 36 k-points, bands at 6 k-points, spin-polarised): 2.3 min on 16 vCPUs (Intel Xeon)."]}}